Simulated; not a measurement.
{"formula": "Ni2PdSi", "space_group": "Cmcm", "property": "Bader charges", "method": {"name": "r²SCAN, with Bader's analysis of the density", "program": "our DFT code", "known_error": "In our tests on over 100 crystals, our DFT code's and VASP's mean charges of an element differed by 0.01 e in the median, and by about 0.3 e at most, in perchlorates, where our DFT code's match a calculation with all the electrons."}, "notes": ["A Bader charge is not an oxidation state: in a salt it's usually smaller, and in an alloy it also counts how the atoms share the space.", "Our own script averages the atoms' charges, and gives any maximum of the density on a bond between two like atoms of a non-metal or metalloid to those atoms.", "Electrons between the atoms, as in an electride, count as an atom's unless the density has a maximum there."], "structure": {"cell": {"a": 3.496, "b": 8.314, "c": 6.639}, "sites": [["Ni", "8f", 0, 0.1421, 0.0565], ["Pd", "4c", 0, 0.4399, 0.25], ["Si", "4c", 0, 0.7311, 0.25]], "relaxed_in": "r²SCAN", "starting_structure": "a calculated one from the Alexandria database"}, "values": {"mean_charges_e": {"Ni": -0.16, "Pd": -0.37, "Si": 0.69}, "mean_basin_volumes_Å3": {"Ni": 11.3, "Pd": 15.9, "Si": 9.7}}, "ground_state": {"method": "r²SCAN", "program": "our DFT code", "energy_above_hull_meV_per_atom": 44, "magnetic_order": "none"}, "run_times": {"this_property": ["Our DFT code, r²SCAN single point with Bader charges (8 atoms, 864 k-points): 53 s on 4 vCPUs (AMD EPYC)."]}}